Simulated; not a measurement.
{"formula": "Sr6NiRu2O12", "space_group": "C2/m", "property": "electric field gradients and quadrupole couplings", "method": {"name": "r²SCAN+U (U = 2.4 eV on Ni)", "program": "our DFT code", "known_error": "In our tests on 74 crystals, none a known magnet or with a U, 83 quadrupole couplings lay typically 10% from the measured ones, but small ones can be far off, and in four salts with nearly degenerate d orbitals Fe's Mössbauer splittings were mostly 1.6 to 3 times too large."}, "notes": ["The gradients are for atoms at rest. Vzz is the tensor's principal value of largest size. A coupling is the size of eQVzz/h, for the isotope's tabulated quadrupole moment Q (Stone, IAEA, INDC(NDS)-0833, 2021). A site's number counts its element's sites in the structure's order.", "The gradient at Ni is less sure than the known error says. In our repeats of gradients over 0.3 × 10²¹ V/m² that passed our other checks, our DFT code's and VASP's sizes differed by over a quarter at 17 of 48 sites of Ni and 12 of 44 of Ir, against 4% of all others.", "The gradients are those of the magnetic state, whose order, uneven filling of the orbitals or slight distortion can give a site a gradient or an asymmetry that the structure's symmetry forbids. Where it makes a site's atoms differ, the largest is given. An NQR line leaves out the hyperfine field of that order, which would split it.", "The remaining notes are on the crystal's structure and ground state.", "r²SCAN+U can choose the wrong magnetic order, or give one to a crystal that really has none."], "caution": "Some of these results are doubtful; see the notes after them.", "structure": {"cell": {"a": 16.538, "b": 5.517, "c": 6.882, "beta": 113.59}, "sites": [["Sr", "4i", 0.112, 0, 0.7089], ["Sr", "4i", 0.2075, 0, 0.2907], ["Sr", "4i", 0.4516, 0, 0.7127], ["Ni", "2a", 0, 0, 0], ["Ru", "4i", 0.3339, 0, 0.0009], ["O", "4e", 0.25, 0.25, 0], ["O", "4i", 0.0561, 0, 0.3305], ["O", "4i", 0.2805, 0, 0.683], ["O", "4i", 0.3855, 0, 0.3162], ["O", "8j", 0.0859, 0.2581, 0.0001]], "relaxed_in": "r²SCAN+U (U = 2.4 eV on Ni)", "starting_structure": "a guess, made by putting other elements into another crystal's structure, and relaxing or resizing it with learned potentials"}, "values": {"sites": {"Sr1": {"Vzz_1e21_V_per_m2": -6.27, "asymmetry": 0.21, "isotope": "87Sr", "quadrupole_coupling_size_MHz": 46.2, "highest_NQR_line_MHz": 7.68}, "Sr2": {"Vzz_1e21_V_per_m2": -2.8, "asymmetry": 0.82, "isotope": "87Sr", "quadrupole_coupling_size_MHz": 20.6, "highest_NQR_line_MHz": 3.24}, "Sr3": {"Vzz_1e21_V_per_m2": 2.78, "asymmetry": 0.44, "isotope": "87Sr", "quadrupole_coupling_size_MHz": 20.5, "highest_NQR_line_MHz": 3.36}, "Ni": {"Vzz_1e21_V_per_m2": -5.11, "asymmetry": 0.01, "isotope": "61Ni", "quadrupole_coupling_size_MHz": 20.0, "highest_NQR_line_MHz": 10.0}, "Ru": {"Vzz_1e21_V_per_m2": 0.8, "asymmetry": 0.92, "isotope": "101Ru", "quadrupole_coupling_size_MHz": 8.92, "highest_NQR_line_MHz": 2.39}, "O1": {"Vzz_1e21_V_per_m2": 8.01, "asymmetry": 0.04, "Vzz_axis": "towards a neighbouring Ru", "isotope": "17O", "quadrupole_coupling_size_MHz": 4.96, "highest_NQR_line_MHz": 1.49}, "O2": {"Vzz_1e21_V_per_m2": 1.93, "asymmetry": 0.48, "Vzz_axis": "towards a neighbouring Ni", "isotope": "17O", "quadrupole_coupling_size_MHz": 1.2, "highest_NQR_line_MHz": 0.344}, "O3": {"Vzz_1e21_V_per_m2": 6.29, "asymmetry": 0.03, "Vzz_axis": "towards a neighbouring Ru", "isotope": "17O", "quadrupole_coupling_size_MHz": 3.89, "highest_NQR_line_MHz": 1.17}, "O4": {"Vzz_1e21_V_per_m2": 6.49, "asymmetry": 0.07, "Vzz_axis": "towards a neighbouring Ru", "isotope": "17O", "quadrupole_coupling_size_MHz": 4.02, "highest_NQR_line_MHz": 1.2}, "O5": {"Vzz_1e21_V_per_m2": 8.68, "asymmetry": 0.08, "Vzz_axis": "along its bonds to Ni and Ru", "isotope": "17O", "quadrupole_coupling_size_MHz": 5.37, "highest_NQR_line_MHz": 1.61}}}, "ground_state": {"method": "r²SCAN+U", "program": "our DFT code", "energy_above_hull_meV_per_atom": 0, "magnetic_order": "antiferromagnetic"}, "notes_on_the_results": {"notes": ["By Löwdin's projections, O1's p orbital along the axis of Vzz holds 1.53 electrons, and the two across it 1.71 each on average; O4's p orbital along the axis of Vzz holds 1.54 electrons, and the two across it 1.71 each on average; O5's p orbital along the axis of Vzz holds 1.52 electrons, and the two across it 1.71 each on average. These counts move charge from anions to cations, so they compare only between sites with like neighbours, and to about 0.03 electron. In our tests an imbalance of under 0.2 electron followed the gradient poorly.", "Where the asymmetry is near 1, Vzz's sign and axis say little.", "The remaining notes are on the crystal's structure and ground state.", "The crystal has moments on Ru, which has no U, and in our tests on such compounds the gap in r²SCAN+U was typically a third of HSE06's.", "The ground state leaves out spin–orbit coupling, which is strong on Ru, and can change or remove the moments, and with them the order and any gap."]}, "run_times": {"this_property": ["Our DFT code, r²SCAN+U single point with electric field gradients (42 atoms, 80 k-points, spin-polarised): 56 s on 16 vCPUs (AMD EPYC).", "Our DFT code, r²SCAN+U single point (42 atoms, 80 k-points, spin-polarised): 57 s on 16 vCPUs (AMD EPYC).", "Together these used 30 vCPU-minutes."]}}